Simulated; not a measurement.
{"material": "amorphous SiO₂/largely crystalline HfO₂ with an oxide layer of 75% Ce and 25% Lu", "family": "dipole layers between amorphous silica and largely crystalline hafnia", "design": {"dopant": "Lu", "codopant": "Ce", "share": 75}, "added_cations_1e14_per_cm2": {"Ce": 5.44, "Lu": 1.81}, "method": "Learned potentials made this structure. NEP89 quenched the two films, and PET-MAD relaxed them, and then, with every mass set to 25 u, melted the middle of the stack at 5000 K, held it at 3200 K for 4.5 ps, cooled it to 1400 K in 9 ps and then to 100 K, and relaxed it. r²SCAN at 500 eV (PAW, Γ point, dipole correction) then relaxed it for up to 12 steps, towards 0.12 eV/Å. Atoms tagged 0 stayed where the potentials put them, and those tagged 2 moved as one body. The undoped stacks' and crystalline oxides' values were calculated beforehand in the DFT code, with the same PAW files. A threshold shift is the vacuum step of a blank, which is the same stack with a layer of HfO₂, less this stack's.", "check_against_measurements": "This method missed its check: for six elements, differences between mean shifts were 0.32 V off, where 0.25 was allowed and predicting no change gives 0.44. That supports a large change's direction, and not its size. The other quantities are unchecked. No measured shift was compared for Ce. No measured shift was compared for Lu.", "limits": "There is no silicon channel, gate metal or fixed charge, and the layer was put at the interface by hand. The potentials have no explicit long-range electrostatics. PET-MAD's energies favour large dipoles more than r²SCAN's do, so it probably exaggerates differences between layers. The slab's free faces can set its gap. The melt's height is fixed by an assumed volume for each oxide, which the added thickness mostly repeats.", "note": "This is one small glass. Its step scatters from glass to glass by 0.6 to 1.2 V, depending on the layer, so only the mean of many is a prediction. A state's shares are as the DFT code divides it among the atoms, and another division would give other shares.", "zero_of_the_shifts": "The blank only adds HfO₂ to HfO₂, which should shift nothing, yet its vacuum step lies 0.26 ± 0.05 V from that of the stack with no layer, for an unknown cause. So the zero of these shifts is unsure by about that much, and those from the blank were mostly more negative than the measured ones.", "threshold_shift_of_all_cells_V": {"mean": -0.427, "standard_error": 0.062, "cells": 127, "mean_from_the_stack_with_no_layer": -0.159}, "r2SCAN": {"vacuum_step_hafnia_less_silica_eV": -1.24, "slab_gap_eV": 1.599, "highest_filled_state_shares": {"O": 0.88, "Si": 0.0, "Hf": 0.03, "Ce": 0.04, "Lu": 0.05}, "lowest_empty_state_shares": {"O": 0.04, "Si": 0.0, "Hf": 0.0, "Ce": 0.96, "Lu": 0.0}, "threshold_shift_V": -0.582, "largest_force_left_eV_per_angstrom": 0.23, "dopants": {"Ce": {"effective_coordination_number": 4.75, "oxygen_bond_angstrom": 2.219, "share_of_its_oxygens_on_Si": 0.48, "share_of_its_oxygens_on_Hf": 0.32}, "Lu": {"effective_coordination_number": 5.8, "oxygen_bond_angstrom": 2.209, "share_of_its_oxygens_on_Si": 0.5, "share_of_its_oxygens_on_Hf": 0.1}}, "Si_O_Si_bridges": 41, "oxygens_on_one_Si": 14, "O_O_bonds": 0}, "structure_from_the_learned_potentials": {"cell_angstrom": [10.5, 10.5, 29.0], "elements": "O O Si O O O O O O Si Si Si Si O O Si O Si O O O Si Si O O Si O O Si O O O O Si O Si Si O O Si O O O O O O O O Si O O O Si O O O O Si Si Si Si O Si Si O O O O O Si O O Hf O O Hf O Hf Hf O O O Hf Hf O O Hf O Hf O Hf O O O Hf O Hf O O O O O Hf O O O O O O O O O O O O O O O O Hf O O Hf Hf O O O Hf O O Hf Hf O O O Hf O O Hf Hf O Hf Hf Hf O Ce O O O O Ce Lu Ce O Ce O O O O O O O O Lu O Ce Ce", "tags": "11001001010010001110111011101010100111100110100101100101011000010011101021212121212121112222221211111221222211121111211111121122221122221221212211111111111111111111111", "positions_angstrom": [[1.003, 3.335, 14.673], [4.244, 8.517, 9.691], [0.344, 5.976, 5.996], [9.718, 9.804, 5.184], [5.669, 2.206, 13.478], [4.152, 6.838, 7.682], [7.251, 0.693, 5.068], [6.644, 5.936, 11.318], [0.529, 8.757, 7.303], [7.272, 10.03, 11.034], [0.458, 9.596, 8.675], [3.5, 6.407, 6.255], [5.474, 3.685, 14.092], [6.832, 5.11, 6.546], [0.654, 3.058, 7.727], [5.507, 4.121, 6.414], [6.867, 10.481, 9.545], [9.21, 8.718, 10.911], [7.901, 5.66, 8.92], [6.113, 8.684, 7.688], [1.618, 2.105, 10.089], [4.954, 3.767, 9.538], [7.416, 4.976, 10.304], [4.323, 5.068, 5.799], [1.082, 9.94, 12.804], [2.604, 0.058, 12.952], [5.007, 3.477, 15.675], [5.189, 3.599, 7.922], [0.465, 2.076, 9.006], [5.562, 2.706, 5.542], [4.302, 5.146, 10.061], [8.28, 10.356, 7.272], [10.122, 2.593, 12.316], [6.818, 10.139, 7.955], [4.544, 0.043, 5.152], [2.692, 2.625, 11.169], [6.046, 3.886, 16.876], [2.427, 7.5, 11.465], [9.665, 8.96, 9.39], [5.759, 1.071, 5.705], [3.595, 9.379, 7.303], [1.72, 9.323, 9.683], [6.512, 3.681, 10.013], [9.48, 6.137, 6.925], [2.178, 4.098, 11.62], [8.721, 3.647, 7.276], [3.735, 7.748, 5.293], [2.642, 1.639, 12.492], [0.486, 8.895, 5.669], [9.524, 2.277, 9.737], [7.562, 8.407, 10.987], [1.92, 6.02, 6.473], [4.563, 8.34, 8.107], [8.908, 10.295, 11.425], [1.916, 9.595, 5.224], [4.112, 2.605, 10.349], [0.292, 7.362, 5.099], [2.924, 8.798, 10.629], [6.931, 1.362, 12.989], [8.717, 0.44, 5.8], [3.476, 9.358, 5.674], [0.119, 4.393, 5.517], [10.071, 3.192, 6.511], [8.995, 2.775, 11.181], [9.642, 1.796, 5.799], [0.574, 0.648, 8.299], [3.465, 9.824, 11.783], [3.562, 5.907, 16.442], [2.069, 0.361, 18.012], [8.234, 5.179, 7.413], [6.357, 0.006, 12.262], [5.866, 0.78, 7.302], [6.806, 5.946, 22.405], [8.73, 5.641, 18.396], [5.057, 7.059, 22.114], [6.993, 6.839, 18.414], [6.805, 4.572, 23.877], [4.919, 4.704, 19.845], [1.559, 3.282, 23.505], [6.765, 8.421, 19.778], [3.308, 4.573, 23.876], [6.869, 0.401, 20.298], [8.558, 8.532, 23.501], [3.404, 1.822, 18.616], [1.56, 9.787, 21.918], [6.336, 8.261, 17.087], [8.754, 4.254, 19.876], [8.307, 0.193, 18.055], [3.306, 5.946, 22.402], [3.307, 9.822, 23.877], [10.307, 0.699, 22.401], [10.307, 4.575, 23.878], [3.308, 2.132, 23.932], [6.808, 7.382, 23.93], [1.504, 9.764, 19.756], [1.559, 4.536, 21.921], [10.343, 6.966, 18.755], [10.398, 3.227, 19.59], [7.251, 3.004, 19.746], [3.335, 3.19, 20.09], [7.234, 2.808, 16.909], [8.556, 4.537, 21.922], [8.558, 3.282, 23.504], [10.294, 8.379, 20.159], [10.307, 2.134, 23.929], [3.306, 7.381, 23.927], [5.057, 1.81, 22.114], [10.307, 7.385, 23.929], [3.489, 8.462, 16.696], [1.442, 5.775, 18.179], [8.794, 8.134, 18.071], [8.556, 9.786, 21.917], [2.83, 10.328, 14.558], [10.425, 5.688, 20.332], [9.66, 5.98, 13.721], [9.334, 9.203, 14.019], [8.557, 7.061, 22.113], [6.745, 4.643, 13.963], [6.803, 5.609, 20.235], [6.944, 1.562, 18.459], [7.385, 7.698, 14.854], [5.108, 0.625, 18.353], [1.836, 9.615, 16.29], [6.807, 0.696, 22.404], [3.264, 0.509, 20.284], [3.446, 8.539, 19.632], [10.306, 9.825, 23.87], [1.558, 8.532, 23.501], [5.057, 9.784, 21.92], [1.559, 1.813, 22.114], [8.634, 9.615, 19.766], [1.585, 4.266, 19.648], [5.058, 4.534, 21.919], [6.808, 2.132, 23.93], [6.808, 9.823, 23.876], [5.058, 8.53, 23.503], [10.316, 0.36, 20.222], [8.557, 1.813, 22.113], [3.307, 0.696, 22.405], [3.087, 7.087, 18.187], [1.557, 7.062, 22.112], [5.12, 9.629, 19.844], [10.306, 5.947, 22.405], [5.058, 3.281, 23.503], [8.766, 4.409, 11.098], [2.494, 4.336, 15.636], [5.07, 7.016, 13.505], [4.965, 6.399, 18.673], [1.315, 8.392, 18.176], [3.172, 5.729, 20.216], [7.712, 6.516, 13.115], [0.636, 7.725, 13.515], [8.754, 9.144, 15.974], [5.102, 3.434, 18.199], [10.146, 0.835, 13.82], [7.648, 2.089, 11.714], [6.45, 5.443, 16.849], [1.942, 5.92, 13.739], [9.924, 7.594, 11.731], [2.271, 3.253, 17.744], [7.992, 1.089, 14.169], [0.037, 0.249, 15.826], [0.616, 8.181, 15.651], [0.493, 4.488, 12.981], [4.065, 4.258, 13.567], [5.237, 7.355, 15.555], [3.739, 5.843, 12.059]]}, "structure_after_r2SCAN": {"cell_angstrom": [10.5, 10.5, 29.0], "elements": "O O Si O O O O O O Si Si Si Si O O Si O Si O O O Si Si O O Si O O Si O O O O Si O Si Si O O Si O O O O O O O O Si O O O Si O O O O Si Si Si Si O Si Si O O O O O Si O O Hf O O Hf O Hf Hf O O O Hf Hf O O Hf O Hf O Hf O O O Hf O Hf O O O O O Hf O O O O O O O O O O O O O O O O Hf O O Hf Hf O O O Hf O O Hf Hf O O O Hf O O Hf Hf O Hf Hf Hf O Ce O O O O Ce Lu Ce O Ce O O O O O O O O Lu O Ce Ce", "tags": "11001001010010001110111011101010100111100110100101100101011000010011101021212121212121112222221211111221222211121111211111121122221122221221212211111111111111111111111", "positions_angstrom": [[1.459, 3.57, 14.695], [4.259, 8.466, 9.691], [0.344, 5.976, 5.996], [9.718, 9.804, 5.184], [6.057, 2.296, 13.784], [4.152, 6.838, 7.682], [7.251, 0.693, 5.068], [6.76, 6.0, 11.334], [0.529, 8.757, 7.303], [7.348, 10.124, 11.056], [0.458, 9.596, 8.675], [3.5, 6.407, 6.255], [5.863, 3.89, 13.971], [6.832, 5.11, 6.546], [0.654, 3.058, 7.727], [5.507, 4.121, 6.414], [6.869, 10.48, 9.559], [9.288, 8.845, 10.938], [7.917, 5.705, 8.903], [6.113, 8.684, 7.688], [1.745, 2.192, 10.037], [5.101, 3.82, 9.513], [7.5, 5.03, 10.31], [4.323, 5.068, 5.799], [1.466, 10.195, 12.802], [2.987, 0.329, 12.801], [5.372, 4.095, 15.547], [5.189, 3.599, 7.922], [0.536, 2.089, 9.014], [5.562, 2.706, 5.542], [4.532, 5.258, 9.95], [8.28, 10.356, 7.272], [10.389, 2.821, 12.35], [6.818, 10.139, 7.955], [4.544, 0.043, 5.152], [2.812, 2.83, 11.075], [6.581, 4.436, 16.628], [2.605, 7.775, 11.67], [9.674, 8.95, 9.386], [5.759, 1.071, 5.705], [3.595, 9.379, 7.303], [1.73, 9.327, 9.682], [6.65, 3.693, 10.011], [9.48, 6.137, 6.925], [2.372, 4.332, 11.47], [8.721, 3.647, 7.276], [3.735, 7.748, 5.293], [2.808, 1.915, 12.443], [0.486, 8.895, 5.669], [9.646, 2.339, 9.827], [7.649, 8.495, 11.093], [1.92, 6.02, 6.473], [4.563, 8.34, 8.107], [8.99, 10.425, 11.364], [1.916, 9.595, 5.224], [4.234, 2.702, 10.306], [0.292, 7.362, 5.099], [2.995, 8.952, 10.617], [7.243, 1.437, 13.139], [8.717, 0.44, 5.8], [3.476, 9.358, 5.674], [0.119, 4.393, 5.517], [10.071, 3.192, 6.511], [9.204, 2.937, 11.261], [9.642, 1.796, 5.799], [0.574, 0.648, 8.299], [3.683, 10.148, 11.502], [4.139, 6.432, 16.368], [2.783, 0.89, 17.846], [8.234, 5.179, 7.413], [6.538, 0.185, 12.329], [5.866, 0.78, 7.302], [7.494, 6.534, 22.202], [9.393, 6.19, 18.161], [5.745, 7.647, 21.911], [7.663, 7.38, 18.221], [7.492, 5.161, 23.674], [5.59, 5.266, 19.652], [2.246, 3.87, 23.302], [7.421, 8.994, 19.543], [3.996, 5.161, 23.673], [7.534, 0.992, 20.083], [9.245, 9.12, 23.298], [4.068, 2.362, 18.454], [2.247, 10.376, 21.716], [7.029, 8.788, 16.836], [9.431, 4.846, 19.682], [8.901, 0.762, 17.812], [3.994, 6.534, 22.2], [3.994, 10.411, 23.674], [10.995, 1.287, 22.198], [10.995, 5.164, 23.675], [3.995, 2.72, 23.729], [7.495, 7.97, 23.727], [2.185, 10.33, 19.549], [2.246, 5.125, 21.718], [10.989, 7.544, 18.524], [11.06, 3.8, 19.428], [7.958, 3.588, 19.471], [4.012, 3.772, 19.916], [7.711, 3.293, 16.567], [9.243, 5.125, 21.719], [9.245, 3.87, 23.302], [10.942, 8.958, 19.924], [10.995, 2.722, 23.726], [3.994, 7.97, 23.725], [5.745, 2.399, 21.912], [10.995, 7.973, 23.726], [4.308, 9.024, 16.682], [2.063, 6.293, 17.994], [9.425, 8.699, 17.847], [9.243, 10.375, 21.714], [3.496, 10.633, 14.327], [11.083, 6.286, 20.126], [10.062, 6.17, 13.726], [9.97, 9.405, 14.246], [9.244, 7.65, 21.911], [7.197, 4.755, 13.81], [7.498, 6.175, 20.028], [7.567, 2.144, 18.226], [7.639, 8.15, 14.448], [5.76, 1.179, 18.14], [2.582, 10.0, 16.098], [7.494, 1.284, 22.202], [3.955, 1.094, 20.101], [4.107, 9.105, 19.512], [10.994, 10.413, 23.668], [2.246, 9.12, 23.298], [5.744, 10.372, 21.717], [2.246, 2.402, 21.911], [9.308, 10.214, 19.544], [2.235, 4.823, 19.489], [5.746, 5.123, 21.716], [7.496, 2.72, 23.728], [7.495, 10.411, 23.673], [5.745, 9.118, 23.3], [10.988, 0.936, 20.002], [9.244, 2.401, 21.91], [3.994, 1.284, 22.202], [3.738, 7.597, 18.098], [2.244, 7.65, 21.91], [5.785, 10.196, 19.651], [10.994, 6.536, 22.202], [5.746, 3.869, 23.3], [8.901, 4.547, 11.075], [2.87, 4.85, 15.612], [5.295, 7.162, 13.402], [5.657, 6.963, 18.488], [2.011, 8.916, 17.996], [3.836, 6.312, 19.994], [8.128, 6.628, 13.026], [1.086, 7.956, 13.469], [8.739, 9.687, 15.808], [5.747, 3.999, 18.024], [10.716, 1.161, 13.928], [7.908, 2.278, 11.924], [7.051, 5.978, 16.596], [2.351, 6.038, 13.778], [10.069, 7.819, 11.824], [2.872, 3.781, 17.622], [8.329, 1.02, 14.268], [0.81, 0.636, 15.754], [1.774, 8.421, 15.408], [0.882, 4.655, 13.011], [4.545, 4.346, 13.187], [5.63, 7.764, 15.362], [4.148, 6.06, 11.906]]}, "run_times": ["melt and quench of 2 cells with the learned potential PET-MAD, 64 runs (167 atoms): 2,022 to 11,481 s each on 4 vCPUs (AMD EPYC, Intel Xeon).", "r²SCAN relaxation, 128 runs (167 atoms): 419 to 11,751 s each on 16 vCPUs (AMD EPYC, Intel Xeon).", "HSE06 single point, 4 runs (167 atoms): 603 to 1,278 s each on 16 vCPUs (AMD EPYC, Intel Xeon)."]}